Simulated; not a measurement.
{"formula": "Au2SnGe", "space_group": "R-3m", "property": "electric field gradients and quadrupole couplings", "method": {"name": "r²SCAN", "program": "dft", "known_error": "These runs use's own PAW data, which differ from the ground state's."}, "notes": ["The gradients are for atoms at rest. Vzz is the tensor's principal value of largest size. A coupling is the size of eQVzz/h, for the isotope's tabulated quadrupole moment Q (Stone, IAEA, INDC(NDS)-0833, 2021).", "Spin–orbit coupling is left out, which can move the gradients at and beside Au and Sn. In our tests it moved some heavy elements' by next to nothing, and Bi's in Bi₂Se₃ by over half."], "caution": "Some of these results are doubtful; see the notes after them.", "values": {"sites": {"Au": {"Vzz_1e21_V_per_m2": 3.16, "asymmetry": 0.08, "Vzz_axis": "along c", "isotope": "197Au", "quadrupole_coupling_size_MHz": 41.7, "highest_NQR_line_MHz": 20.9}, "Sn": {"Vzz_1e21_V_per_m2": -0.77, "asymmetry": 0.03}, "Ge": {"Vzz_1e21_V_per_m2": 3.52, "asymmetry": 0.01, "isotope": "73Ge", "quadrupole_coupling_size_MHz": 16.7, "highest_NQR_line_MHz": 2.78}}}, "structure": {"cell": {"a": 3.977, "c": 18.498}, "sites": [["Au", "6c", 0, 0, 0.2416], ["Sn", "3a", 0, 0, 0], ["Ge", "3b", 0, 0, 0.5]], "relaxed_in": "r²SCAN", "starting_structure": "a calculated one from the Alexandria database"}, "ground_state": {"method": "r²SCAN", "program": "dft", "energy_above_hull_meV_per_atom": 96, "magnetic_order": "none"}, "notes_on_the_results": {"notes": ["By Löwdin's projections in the DFT code, Au's d orbitals hold 9.58 electrons, and dxy + dx²−y² − (dxz + dyz)/2 − dz² is −0.02, with z along the axis of Vzz. These counts move charge from anions to cations, so they compare only between sites with like neighbours, and to about 0.03 electron. A positive imbalance makes Vzz more positive, but uneven p orbitals, which aren't counted, often outweigh it.", "The gradient at Au is less sure than the known error says. Those of linear gold(I) were 11 to 38% too small, and those of square-planar gold(III) up to 1.9 mm/s off, most of all where the measured one is near zero.", "At Sn and Ge, a coarser mesh of k-points may change the gradient by up to a quarter, or by 0.04 × 10²¹ V/m² where it is small.", "The remaining notes are on the crystal's structure and ground state.", "The crystal's relaxation began in space group C2/m with 4 atoms in the primitive cell, and ended within 0.03 Å of the higher symmetry of space group R-3m."]}, "run_times": {"this_property": ["r²SCAN single point with electric field gradients (4 atoms, 11,760 k-points): 1.9 min on 16 vCPUs (Intel Xeon).", "r²SCAN single point with electric field gradients on a coarser k-mesh as a check (4 atoms, 4,851 k-points): 62 s on 4 vCPUs (Intel Xeon).", "r²SCAN single point (4 atoms, 2,601 k-points): 17 s on 16 vCPUs (AMD EPYC).", "Together these used 40 vCPU-minutes."]}}